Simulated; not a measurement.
{"formula": "WBe22", "space_group": "Fd-3m", "property": "surface energy and work function", "of": {"face": "(1 1 0)", "termination": "half a plane of Be, with 2 Be at 0.11 Å and 5 Be at 0.95 Å beneath it as cut"}, "method": {"name": "r²SCAN on a slab", "program": "dft", "known_error": "In our r²SCAN tests, work functions were 0.2 eV too low on average and up to 0.7 (37 faces of 16 crystals), and five elements' mean surface energies within 21% of measurement; compounds' are untested."}, "notes": ["The surface stress is rough: in our test on one face of a metal, it went from 0.8 to 1.9 N/m with the mesh and the thickness.", "The cut leaves half of one plane on each side, and a face that ends in a whole plane can have very different values.", "The cut breaks 72.0 Be–Be (2.05 to 2.46 Å) and 10.6 W–Be (2.50 to 2.53 Å) bonds per nm², for the two new faces together.", "The slab is bare and stoichiometric. A learned potential (PET-OMat) chose its cut and starting positions, from which r²SCAN relaxed it. A reconstruction may have been missed, and no other thickness was tried.", "The values leave out spin–orbit coupling."], "values": {"surface_energy_J_per_m2": 2.57, "work_function_eV": 4.71, "tensile_surface_stress_averaged_over_directions_N_per_m": 1.8, "outer_atoms_move_out_from_slab_middle_A": {"Be": {"least": -0.36, "greatest": -0.01}}}, "structure": {"origin_choice": 2, "cell": {"a": 11.554}, "sites": [["W", "8a", 0.125, 0.125, 0.125], ["Be", "16c", 0, 0, 0], ["Be", "16d", 0.5, 0.5, 0.5], ["Be", "48f", 0.4904, 0.125, 0.125], ["Be", "96g", 0.0598, 0.0598, 0.3238]], "relaxed_in": "r²SCAN", "starting_structure": "a calculated one from the Materials Project", "slab": {"atoms": 138, "thickness_A": 12.3, "surface_cell": {"a": 8.17, "b": 11.55, "gamma": 90.0}}}, "ground_state": {"method": "r²SCAN", "program": "dft", "energy_above_hull_meV_per_atom": 19, "magnetic_order": "none"}, "notes_on_the_results": {"notes": ["Another cut of this face gives 2.53 J/m², as the mean of its two sides.", "Another cut of this face gives 2.49 J/m², as the mean of its two sides."]}, "run_times": {"this_property": ["The learned potential PET-OMat, first guess at the structure, which DFT may not use (46 atoms): 9 s on 4 vCPUs (AMD EPYC).", "The learned potential PET-OMat, screening and relaxations of candidate slabs, 5 runs: from 14 s (at most 112 atoms) to 4.1 min (at most 200 atoms, 4 faces) on 16 vCPUs, summing to 10 min.", "r²SCAN relaxation in a fixed cell, 6 runs (cell with vacuum): from 45 s (92 atoms, 25 k-points, 5 steps) to 2.8 min (138 atoms, 20 k-points, 6 steps) on 16 vCPUs (Intel Xeon), summing to 8.4 min.", "r²SCAN single point, 9 runs: from 40 s to 2.2 min (both of those: 138 atoms, 35 k-points, cell with vacuum) on 16 vCPUs, summing to 11 min.", "Together these used 7.9 vCPU-hours.", "These runs were for 6 cuts of its faces together."]}}